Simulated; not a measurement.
{"series": "Responses to fields and strains: ZrO2 with 2n Al on cation sites, n Ce on cation sites and n anion vacancies, in a cell of 32 formula units, stress-free", "what_changes": "the number n", "about": "These values are gathered from the members' own records, and the series may have further members that aren't given here. A pair of members is compared in the methods that have both. The methods disagree on it if two put it in opposite orders, each by more than any stated margin, and it's otherwise too close to tell if one is within that margin. Signs are counted likewise. A percentage is null where the mean size is within the margin. Agreement between methods doesn't show that they're right.", "quantities": [{"quantity": "the polar phase's mean static permittivity", "methods_and_checks": ["DFT, for one domain at 0 K, from structures that the learned potential PET-MAD proposed. Each functional has its own relaxations. Against measurements, the static permittivity of stress-free cells in r²SCAN+rVV10 had errors of −31 to +145% (8 values) in HfO2 and its alloys and −11 to +27% (6 values) in ZrO2 and its alloys."], "members": [{"member": "n = 0 (Zr32O64)", "r²SCAN+rVV10": 25.0, "r²SCAN": 25.8, "PBEsol": 26.4, "LDA": 24.5, "HSE06": 24.8}, {"member": "n = 1 (Zr29Al2CeO63)", "r²SCAN+rVV10": 27.0, "r²SCAN": 27.7, "PBEsol": 28.2, "LDA": 27.1, "HSE06": 26.6}], "agreement": {"margin": 0.3, "all methods": {"on_each_member's_sign": {"agree": 2, "disagree": 0}, "on_each_pair's_order": {"agree": 1, "disagree": 0}}, "r²SCAN against r²SCAN+rVV10": {"on_each_member's_sign": {"agree": 2, "disagree": 0}, "on_each_pair's_order": {"agree": 1, "disagree": 0}, "mean_difference": 0.75, "mean_absolute_difference_as_percent_of_the_mean_size": 2.9, "mean_absolute_difference_in_changes_between_members_as_percent_of_their_mean_size": 5.0}, "PBEsol against r²SCAN+rVV10": {"on_each_member's_sign": {"agree": 2, "disagree": 0}, "on_each_pair's_order": {"agree": 1, "disagree": 0}, "mean_difference": 1.3, "mean_absolute_difference_as_percent_of_the_mean_size": 5.0, "mean_absolute_difference_in_changes_between_members_as_percent_of_their_mean_size": 10.0}, "LDA against r²SCAN+rVV10": {"on_each_member's_sign": {"agree": 2, "disagree": 0}, "on_each_pair's_order": {"agree": 1, "disagree": 0}, "mean_difference": -0.2, "mean_absolute_difference_as_percent_of_the_mean_size": 1.2, "mean_absolute_difference_in_changes_between_members_as_percent_of_their_mean_size": 30.0}, "HSE06 against r²SCAN+rVV10": {"on_each_member's_sign": {"agree": 2, "disagree": 0}, "on_each_pair's_order": {"agree": 1, "disagree": 0}, "mean_difference": -0.3, "mean_absolute_difference_as_percent_of_the_mean_size": 1.2, "mean_absolute_difference_in_changes_between_members_as_percent_of_their_mean_size": 10.0}}}, {"quantity": "the polar phase's e33, in C/m²", "methods_and_checks": ["DFT, for one domain at 0 K, from structures that the learned potential PET-MAD proposed. Each functional has its own relaxations. Signs are for an axis along the polarisation, as counted from the fluorite structure. This quantity wasn't checked against measurements in HfO2 or ZrO2."], "members": [{"member": "n = 0 (Zr32O64)", "r²SCAN+rVV10": -1.66, "r²SCAN": -1.48, "PBEsol": -1.56, "LDA": -1.78, "HSE06": -1.41}, {"member": "n = 1 (Zr29Al2CeO63)", "r²SCAN+rVV10": -1.8, "r²SCAN": -1.54, "PBEsol": -1.69, "LDA": -2.04, "HSE06": -1.39}], "agreement": {"margin": 0.015, "all methods": {"on_each_member's_sign": {"agree": 2, "disagree": 0}, "on_each_pair's_order": {"agree": 0, "disagree": 1}}, "r²SCAN against r²SCAN+rVV10": {"on_each_member's_sign": {"agree": 2, "disagree": 0}, "on_each_pair's_order": {"agree": 1, "disagree": 0}, "mean_difference": 0.22, "mean_absolute_difference_as_percent_of_the_mean_size": 12.7, "mean_absolute_difference_in_changes_between_members_as_percent_of_their_mean_size": 57.1}, "PBEsol against r²SCAN+rVV10": {"on_each_member's_sign": {"agree": 2, "disagree": 0}, "on_each_pair's_order": {"agree": 1, "disagree": 0}, "mean_difference": 0.105, "mean_absolute_difference_as_percent_of_the_mean_size": 6.1, "mean_absolute_difference_in_changes_between_members_as_percent_of_their_mean_size": 7.1}, "LDA against r²SCAN+rVV10": {"on_each_member's_sign": {"agree": 2, "disagree": 0}, "on_each_pair's_order": {"agree": 1, "disagree": 0}, "mean_difference": -0.18, "mean_absolute_difference_as_percent_of_the_mean_size": 10.4, "mean_absolute_difference_in_changes_between_members_as_percent_of_their_mean_size": 85.7}, "HSE06 against r²SCAN+rVV10": {"on_each_member's_sign": {"agree": 2, "disagree": 0}, "on_each_pair's_order": {"agree": 0, "disagree": 1}, "mean_difference": 0.33, "mean_absolute_difference_as_percent_of_the_mean_size": 19.1, "mean_absolute_difference_in_changes_between_members_as_percent_of_their_mean_size": 114.3}}}, {"quantity": "the polar phase's d33 with its plane clamped, in pm/V", "methods_and_checks": ["DFT, for one domain at 0 K, from structures that the learned potential PET-MAD proposed. Each functional has its own relaxations. Signs are for an axis along the polarisation, as counted from the fluorite structure. This quantity wasn't checked against measurements in HfO2 or ZrO2."], "members": [{"member": "n = 0 (Zr32O64)", "r²SCAN+rVV10": -4.43, "r²SCAN": -3.9, "PBEsol": -4.29, "LDA": -4.76, "HSE06": -3.56}, {"member": "n = 1 (Zr29Al2CeO63)", "r²SCAN+rVV10": -4.91, "r²SCAN": -4.12, "PBEsol": -4.74, "LDA": -5.57, "HSE06": -3.55}], "agreement": {"margin": 0.05, "all methods": {"on_each_member's_sign": {"agree": 2, "disagree": 0}, "on_each_pair's_order": {"agree": 0, "disagree": 0, "too_close_to_tell": 1}}, "r²SCAN against r²SCAN+rVV10": {"on_each_member's_sign": {"agree": 2, "disagree": 0}, "on_each_pair's_order": {"agree": 1, "disagree": 0}, "mean_difference": 0.66, "mean_absolute_difference_as_percent_of_the_mean_size": 14.1, "mean_absolute_difference_in_changes_between_members_as_percent_of_their_mean_size": 54.2}, "PBEsol against r²SCAN+rVV10": {"on_each_member's_sign": {"agree": 2, "disagree": 0}, "on_each_pair's_order": {"agree": 1, "disagree": 0}, "mean_difference": 0.155, "mean_absolute_difference_as_percent_of_the_mean_size": 3.3, "mean_absolute_difference_in_changes_between_members_as_percent_of_their_mean_size": 6.3}, "LDA against r²SCAN+rVV10": {"on_each_member's_sign": {"agree": 2, "disagree": 0}, "on_each_pair's_order": {"agree": 1, "disagree": 0}, "mean_difference": -0.495, "mean_absolute_difference_as_percent_of_the_mean_size": 10.6, "mean_absolute_difference_in_changes_between_members_as_percent_of_their_mean_size": 68.7}, "HSE06 against r²SCAN+rVV10": {"on_each_member's_sign": {"agree": 2, "disagree": 0}, "on_each_pair's_order": {"agree": 0, "disagree": 0, "too_close_to_tell": 1}, "mean_difference": 1.11, "mean_absolute_difference_as_percent_of_the_mean_size": 23.9, "mean_absolute_difference_in_changes_between_members_as_percent_of_their_mean_size": 102.1}}}, {"quantity": "the tetragonal phase's mean static permittivity", "methods_and_checks": ["DFT, for one domain at 0 K, from structures that the learned potential PET-MAD proposed. Each functional has its own relaxations. Against measurements, the static permittivity of stress-free cells in r²SCAN+rVV10 had errors of −31 to +145% (8 values) in HfO2 and its alloys and −11 to +27% (6 values) in ZrO2 and its alloys."], "members": [{"member": "n = 0 (Zr32O64)", "r²SCAN+rVV10": 48.7, "r²SCAN": 56.8, "PBEsol": 51.5, "LDA": 40.2, "HSE06": 52.3}, {"member": "n = 1 (Zr29Al2CeO63)", "note": "In r²SCAN+rVV10, r²SCAN, PBEsol and HSE06 the tetragonal cell has distorted with the cell's own period, and only 59 to 71% of the Hf and Zr that could have eight bonds keep them. That can halve its permittivity. The other methods are in a less distorted form.", "r²SCAN+rVV10": 36.4, "r²SCAN": 37.8, "PBEsol": 39.4, "LDA": 33.1, "HSE06": 35.9}], "agreement": {"margin": 0.4, "all methods": {"on_each_member's_sign": {"agree": 2, "disagree": 0}, "on_each_pair's_order": {"agree": 1, "disagree": 0}}, "r²SCAN against r²SCAN+rVV10": {"on_each_member's_sign": {"agree": 2, "disagree": 0}, "on_each_pair's_order": {"agree": 1, "disagree": 0}, "mean_difference": 4.75, "mean_absolute_difference_as_percent_of_the_mean_size": 11.2, "mean_absolute_difference_in_changes_between_members_as_percent_of_their_mean_size": 54.5}, "PBEsol against r²SCAN+rVV10": {"on_each_member's_sign": {"agree": 2, "disagree": 0}, "on_each_pair's_order": {"agree": 1, "disagree": 0}, "mean_difference": 2.9, "mean_absolute_difference_as_percent_of_the_mean_size": 6.8, "mean_absolute_difference_in_changes_between_members_as_percent_of_their_mean_size": 1.6}, "LDA against r²SCAN+rVV10": {"on_each_member's_sign": {"agree": 2, "disagree": 0}, "on_each_pair's_order": {"agree": 1, "disagree": 0}, "mean_difference": -5.9, "mean_absolute_difference_as_percent_of_the_mean_size": 13.9, "mean_absolute_difference_in_changes_between_members_as_percent_of_their_mean_size": 42.3}, "HSE06 against r²SCAN+rVV10": {"on_each_member's_sign": {"agree": 2, "disagree": 0}, "on_each_pair's_order": {"agree": 1, "disagree": 0}, "mean_difference": 1.55, "mean_absolute_difference_as_percent_of_the_mean_size": 4.8, "mean_absolute_difference_in_changes_between_members_as_percent_of_their_mean_size": 33.3}}}, {"quantity": "the monoclinic phase's mean static permittivity", "methods_and_checks": ["DFT, for one domain at 0 K, from structures that the learned potential PET-MAD proposed. Each functional has its own relaxations. Against measurements, the static permittivity of stress-free cells in r²SCAN+rVV10 had errors of −31 to +145% (8 values) in HfO2 and its alloys and −11 to +27% (6 values) in ZrO2 and its alloys."], "members": [{"member": "n = 0 (Zr32O64)", "r²SCAN+rVV10": 19.8, "r²SCAN": 20.1, "PBEsol": 20.6, "LDA": 19.5, "HSE06": 19.2}, {"member": "n = 1 (Zr29Al2CeO63)", "r²SCAN+rVV10": 20.3, "r²SCAN": 20.7, "PBEsol": 21.3, "LDA": 20.1, "HSE06": 20.0}], "agreement": {"margin": 0.2, "all methods": {"on_each_member's_sign": {"agree": 2, "disagree": 0}, "on_each_pair's_order": {"agree": 1, "disagree": 0}}, "r²SCAN against r²SCAN+rVV10": {"on_each_member's_sign": {"agree": 2, "disagree": 0}, "on_each_pair's_order": {"agree": 1, "disagree": 0}, "mean_difference": 0.35, "mean_absolute_difference_as_percent_of_the_mean_size": 1.7, "mean_absolute_difference_in_changes_between_members_as_percent_of_their_mean_size": 20.0}, "PBEsol against r²SCAN+rVV10": {"on_each_member's_sign": {"agree": 2, "disagree": 0}, "on_each_pair's_order": {"agree": 1, "disagree": 0}, "mean_difference": 0.9, "mean_absolute_difference_as_percent_of_the_mean_size": 4.5, "mean_absolute_difference_in_changes_between_members_as_percent_of_their_mean_size": 40.0}, "LDA against r²SCAN+rVV10": {"on_each_member's_sign": {"agree": 2, "disagree": 0}, "on_each_pair's_order": {"agree": 1, "disagree": 0}, "mean_difference": -0.25, "mean_absolute_difference_as_percent_of_the_mean_size": 1.2, "mean_absolute_difference_in_changes_between_members_as_percent_of_their_mean_size": 20.0}, "HSE06 against r²SCAN+rVV10": {"on_each_member's_sign": {"agree": 2, "disagree": 0}, "on_each_pair's_order": {"agree": 1, "disagree": 0}, "mean_difference": -0.45, "mean_absolute_difference_as_percent_of_the_mean_size": 2.2, "mean_absolute_difference_in_changes_between_members_as_percent_of_their_mean_size": 60.0}}}]}